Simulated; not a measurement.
{"formula": "C8H10CdCl2N4", "space_group": "Pc", "property": "effective masses", "method": {"name": "r²SCAN+rVV10 without spin–orbit coupling or phonons, as the bare bands' conductivity masses, averaged over each edge's carriers at 300 K", "program": "The DFT code and BoltzTraP2 26.3.1"}, "notes": ["A carrier's mass is the harmonic mean over directions.", "The distance to the next band is the least at one k-point, among the states within 0.1 eV of the edge.", "Coordinates of k are in the reciprocal axes of the conventional cell.", "The remaining notes are on the crystal's structure and ground state.", "The gap in r²SCAN+rVV10 is typically 20 to 30% too narrow, by our tests."], "caution": "Some of these results are doubtful; see the notes after them.", "structure": {"cell": {"a": 8.239, "b": 5.765, "c": 12.802, "beta": 112.96}, "sites": [["Cd", "2a", -0.0042, 0.0035, -0.0039], ["C", "2a", 0.0728, 0.4614, 0.8681], ["C", "2a", 0.1992, 0.2331, 0.2818], ["C", "2a", 0.3087, 0.2602, 0.9583], ["C", "2a", 0.3587, 0.4459, 0.9116], ["C", "2a", 0.6065, 0.4206, 0.2337], ["C", "2a", 0.6656, 0.2342, 0.3043], ["C", "2a", 0.7518, 0.2495, 0.6778], ["C", "2a", 0.8937, 0.4478, 0.3264], ["N", "2a", 0.1307, 0.2703, 0.9305], ["N", "2a", 0.2091, 0.4295, 0.355], ["N", "2a", 0.7511, 0.4465, 0.7485], ["N", "2a", 0.8444, 0.252, 0.3614], ["H", "2a", 0.0672, 0.1601, 0.2513], ["H", "2a", 0.2259, 0.2931, 0.2093], ["H", "2a", 0.2946, 0.1013, 0.328], ["H", "2a", 0.3886, 0.1229, 0.0105], ["H", "2a", 0.4849, 0.4952, 0.9118], ["H", "2a", 0.4774, 0.4722, 0.175], ["H", "2a", 0.5932, 0.0895, 0.3181], ["H", "2a", 0.6275, 0.157, 0.6542], ["H", "2a", 0.7675, 0.3123, 0.6019], ["H", "2a", 0.8596, 0.1334, 0.7243], ["Cl", "2a", 0.239, 0.2146, 0.6327], ["Cl", "2a", 0.7688, 0.2193, 0.031]], "relaxed_in": "r²SCAN+rVV10", "starting_structure": "a measured one from the Crystallography Open Database"}, "values": {"electron_mass_mₑ": 4.2, "electron_masses_by_direction_mₑ": {"at 15° from the normal to the bc plane": 3.0, "at 15° from c": 3.2, "along b": 14}, "electron_density_of_states_mass_mₑ": 4.2, "effective_density_of_conduction_states_at_300_K_per_cm3": 2.2e+20, "conduction_bottom_at": "zone-boundary point k = (0.5, 0, 0)", "distance_to_the_next_conduction_band_eV": 0.0, "hole_mass_mₑ": 4.7, "hole_masses_by_direction_mₑ": {"at 19° from the normal to the bc plane": 2.0, "along b": 8.9, "at 19° from c": 40}, "hole_density_of_states_mass_mₑ": 6.7, "effective_density_of_valence_states_at_300_K_per_cm3": 4.3e+20, "valence_top_at": "zone-boundary point k = (0.5, 0, 0)", "distance_to_the_next_valence_band_eV": 0.0}, "ground_state": {"method": "r²SCAN+rVV10", "program": "dft", "energy_above_hull_meV_per_atom": 193, "magnetic_order": "none"}, "notes_on_the_results": {"notes": ["The remaining notes are on the crystal's structure and ground state.", "The crystal's relaxation moved far from the starting structure.", "Its volume ends 6% smaller and its cell's c ends 16% shorter than in the measured structure from which it began. The calculation leaves out thermal and zero-point expansion."], "on_the_method": {"known_error": "We have no test on bands as narrow as its electrons' and holes', whose masses depend strongly on the functional, and whose real carriers often hop as small polarons."}}, "run_times": {"this_property": ["r²SCAN+rVV10 single point with band energies, 6 runs (50 atoms, 18 k-points): from 23 s (bands at 24 k-points) to 2.6 min (bands at 320 k-points) on 16 vCPUs (AMD EPYC), summing to 8.7 min.", "BoltzTraP2, band interpolation and Boltzmann transport (50 atoms, 4 bands, 517 irreducible k-points): 10 s on 4 vCPUs (Intel Xeon).", "Together these used 2.3 vCPU-hours."]}}